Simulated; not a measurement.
{"formula": "BiVO4", "space_group": "I4_1/a", "property": "shifts of the vibrations at Γ with pressure", "method": {"name": "harmonic modes at Γ, from force constants by perturbation theory in r²SCAN, in cells with 2% less and more volume, with the shape and atoms relaxed", "program": "The DFT code, with our own scripts for the modes and their slopes", "known_error": "In our tests on 14 insulators without moments, half of 62 measured slopes, all under 10 cm⁻¹ per GPa, were met within 0.4, and nine in ten within 1.1."}, "notes": ["A Grüneisen parameter is −d ln ν/d ln V, and a slope is that times the frequency over the bulk modulus, both at zero pressure and 0 K.", "In our tests, two codes' Grüneisen parameters differed by up to 0.15 for lines above 170 cm⁻¹, and mostly by up to 0.4 for those from 90 to 150, and none under 90 was compared. For a line near 90 cm⁻¹ that pressure softens fast, they were −5.9 and −4.4.", "Polar modes are taken at their transverse frequencies.", "The vibrations are calculated without spin–orbit coupling, which can shift them with such heavy atoms.", "The remaining notes are on the crystal's structure and ground state.", "With spin–orbit coupling a gap in r²SCAN is usually too narrow, so it needn't be nearer the real one than the gap without."], "structure": {"origin_choice": 2, "cell": {"a": 5.121, "c": 11.621}, "sites": [["Bi", "4a", 0, 0.25, 0.125], ["V", "4b", 0, 0.25, 0.625], ["O", "16f", 0.1391, 0.0011, 0.7037]], "relaxed_in": "r²SCAN", "starting_structure": "a measured one from the Crystallography Open Database"}, "values": {"highest_mode_slope_cm-1_per_GPa": 3.2, "highest_mode_gruneisen_parameter": 0.54, "least_gruneisen_parameter_of_modes_from_50_cm-1": -0.6, "modes": [{"frequency_cm-1": 55, "symmetry": "Eg", "allowed_in": "Raman", "gruneisen_parameter": 16.5, "slope_cm-1_per_GPa": 6.5, "kinetic_energy_and_motion": "Bi 89%"}, {"frequency_cm-1": 61, "symmetry": "Bg", "allowed_in": "Raman", "gruneisen_parameter": 18.8, "slope_cm-1_per_GPa": 8.2, "kinetic_energy_and_motion": "Bi 79%"}, {"frequency_cm-1": 63, "symmetry": "Au", "allowed_in": "infrared", "gruneisen_parameter": 18.2, "slope_cm-1_per_GPa": 8.2, "kinetic_energy_and_motion": "Bi 35%, O 35%, V 30%; shifts VO₄ groups"}, {"frequency_cm-1": 100, "symmetry": "Eu", "allowed_in": "infrared", "gruneisen_parameter": 10.1, "slope_cm-1_per_GPa": 7.2, "kinetic_energy_and_motion": "O 54%, Bi 27%, V 19%; stretches Bi–O"}, {"frequency_cm-1": 129, "symmetry": "Bg", "allowed_in": "Raman", "gruneisen_parameter": -0.1, "slope_cm-1_per_GPa": -0.1, "kinetic_energy_and_motion": "V 49%, O 31%, Bi 19%; shifts VO₄ groups"}, {"frequency_cm-1": 138, "symmetry": "Eg", "allowed_in": "Raman", "gruneisen_parameter": 0.7, "slope_cm-1_per_GPa": 0.7, "kinetic_energy_and_motion": "O 70%, V 20%"}, {"frequency_cm-1": 142, "symmetry": "Eu", "allowed_in": "infrared", "gruneisen_parameter": -0.6, "slope_cm-1_per_GPa": -0.6, "kinetic_energy_and_motion": "O 91%; turns VO₄ groups"}, {"frequency_cm-1": 223, "symmetry": "Ag", "allowed_in": "Raman", "gruneisen_parameter": 0.79, "slope_cm-1_per_GPa": 1.2, "kinetic_energy_and_motion": "O 100%; turns VO₄ groups"}, {"frequency_cm-1": 265, "symmetry": "Eg", "allowed_in": "Raman", "gruneisen_parameter": 2.04, "slope_cm-1_per_GPa": 3.9, "kinetic_energy_and_motion": "O 67%, V 32%; stretches Bi–O"}, {"frequency_cm-1": 274, "symmetry": "Bu", "allowed_in": "neither Raman nor infrared", "gruneisen_parameter": 0.31, "slope_cm-1_per_GPa": 0.6, "kinetic_energy_and_motion": "O 100%; turns VO₄ groups"}, {"frequency_cm-1": 275, "symmetry": "Au", "allowed_in": "infrared", "gruneisen_parameter": -0.38, "slope_cm-1_per_GPa": -0.8, "kinetic_energy_and_motion": "O 82%, V 18%; bends VO₄ groups"}, {"frequency_cm-1": 340, "symmetry": "Eu", "allowed_in": "infrared", "gruneisen_parameter": 0.51, "slope_cm-1_per_GPa": 1.2, "kinetic_energy_and_motion": "O 77%, V 23%; bends VO₄ groups"}, {"frequency_cm-1": 344, "symmetry": "Ag", "allowed_in": "Raman", "gruneisen_parameter": 0.93, "slope_cm-1_per_GPa": 2.3, "kinetic_energy_and_motion": "O 100%; bends VO₄ groups"}, {"frequency_cm-1": 352, "symmetry": "Bg", "allowed_in": "Raman", "gruneisen_parameter": 1.09, "slope_cm-1_per_GPa": 2.8, "kinetic_energy_and_motion": "O 99%; bends VO₄ groups"}, {"frequency_cm-1": 386, "symmetry": "Bg", "allowed_in": "Raman", "gruneisen_parameter": 0.66, "slope_cm-1_per_GPa": 1.8, "kinetic_energy_and_motion": "O 98%; bends VO₄ groups"}, {"frequency_cm-1": 393, "symmetry": "Eg", "allowed_in": "Raman", "gruneisen_parameter": 0.63, "slope_cm-1_per_GPa": 1.8, "kinetic_energy_and_motion": "O 92%; bends VO₄ groups"}, {"frequency_cm-1": 421, "symmetry": "Au", "allowed_in": "infrared", "gruneisen_parameter": 0.87, "slope_cm-1_per_GPa": 2.6, "kinetic_energy_and_motion": "O 95%; bends VO₄ groups"}, {"frequency_cm-1": 453, "symmetry": "Bu", "allowed_in": "neither Raman nor infrared", "gruneisen_parameter": 1.3, "slope_cm-1_per_GPa": 4.2, "kinetic_energy_and_motion": "O 100%; bends VO₄ groups"}, {"frequency_cm-1": 704, "symmetry": "Eu", "allowed_in": "infrared", "gruneisen_parameter": 0.81, "slope_cm-1_per_GPa": 4.1, "kinetic_energy_and_motion": "O 59%, V 41%; stretches V–O antisymmetrically"}, {"frequency_cm-1": 707, "symmetry": "Eg", "allowed_in": "Raman", "gruneisen_parameter": 0.88, "slope_cm-1_per_GPa": 4.4, "kinetic_energy_and_motion": "O 62%, V 38%; stretches V–O antisymmetrically"}, {"frequency_cm-1": 715, "symmetry": "Au", "allowed_in": "infrared", "gruneisen_parameter": 0.75, "slope_cm-1_per_GPa": 3.9, "kinetic_energy_and_motion": "O 68%, V 32%; stretches V–O antisymmetrically"}, {"frequency_cm-1": 742, "symmetry": "Bg", "allowed_in": "Raman", "gruneisen_parameter": 0.63, "slope_cm-1_per_GPa": 3.4, "kinetic_energy_and_motion": "O 59%, V 40%; stretches V–O antisymmetrically"}, {"frequency_cm-1": 814, "symmetry": "Bu", "allowed_in": "neither Raman nor infrared", "gruneisen_parameter": 0.58, "slope_cm-1_per_GPa": 3.4, "kinetic_energy_and_motion": "O 100%; stretches V–O symmetrically"}, {"frequency_cm-1": 825, "symmetry": "Ag", "allowed_in": "Raman", "gruneisen_parameter": 0.54, "slope_cm-1_per_GPa": 3.2, "kinetic_energy_and_motion": "O 100%; stretches V–O symmetrically"}], "bulk_modulus_GPa": 140, "percent_change_of_axes_for_1_percent_of_volume": {"a": 0.27, "c": 0.45}}, "measured": ["The measured highest Raman-active phonon that isn't an LO mode is 831 cm⁻¹, at room temperature, by Raman scattering, on single crystals and a powder, for the crystal whose published structure has space group C2/c (Pellicer-Porres et al., Physical Review B, 2018).", "A measured frequency includes anharmonicity, which a harmonic one leaves out, and a mode that the measurement doesn't see can lie higher.", "Measured on BiVO4 (C2/c): bulk modulus 150 GPa."], "ground_state": {"method": "r²SCAN", "program": "dft", "energy_above_hull_meV_per_atom": 0, "magnetic_order": "none"}, "notes_on_the_results": {"notes": ["A separate calculation of its harmonic spectrum, by frozen waves, found no imaginary mode at its own wavevectors.", "The remaining notes are on the crystal's structure and ground state.", "The crystal's relaxation began in space group C2/c with 12 atoms in the primitive cell, and ended within 0.03 Å of the higher symmetry of space group I4_1/a.", "Without spin–orbit coupling, a wide gap in r²SCAN of an oxide of Bi is typically within about 10% of the measured edge of absorption."]}, "run_times": {"this_property": ["r²SCAN relaxation in a fixed cell, 5 runs (12 atoms, 256 k-points): from 6 s (1 step) to 8 s (3 steps) on 16 vCPUs (AMD EPYC), summing to 34 s.", "r²SCAN DFPT Γ-point phonons with their ground state, 3 runs (12 atoms, 128 k-points): 16 to 25 s each on 16 vCPUs (AMD EPYC), summing to 62 s.", "Together these used 26 vCPU-minutes."]}}